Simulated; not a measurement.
{"formula": "Sr3SeO6", "space_group": "P2_1/c", "property": "spin–orbit splittings at the band edges", "method": {"name": "r²SCAN with spin–orbit coupling", "program": "dft", "known_error": "In our tests on 11 semiconductors with no atom heavier than tellurium, r²SCAN's split-off energies were typically 5% under the measured ones (in Carrier and Wei, arXiv:cond-mat/0403409), while its gaps are usually too narrow, and its spin splittings have had only one test against measurement (Sakano et al., arXiv:1205.3005)."}, "notes": ["The bands, and so the gap, were made self-consistent with spin–orbit coupling, with no atom moved.", "The crystal has an inversion, which with time reversal keeps every level twofold, so no band's spins are split.", "Coordinates of k are in the reciprocal axes of the conventional cell.", "The remaining notes are on the crystal's structure and ground state.", "The crystal lies 26 meV per atom above another structure of this formula, one built by analogy with a form of Sr₃WO₆, in space group Cc.", "The gap in r²SCAN is typically 20 to 30% too narrow, by our tests."], "structure": {"cell": {"a": 5.78, "b": 5.84, "c": 9.974, "beta": 124.71}, "sites": [["Sr", "2a", 0, 0, 0], ["Sr", "4e", 0.26, 0.0369, 0.7506], ["Se", "2d", 0.5, 0, 0.5], ["O", "4e", 0.2116, 0.0236, 0.2869], ["O", "4e", 0.2881, 0.6816, 0.0368], ["O", "4e", 0.3694, 0.2494, 0.0452]], "relaxed_in": "r²SCAN", "starting_structure": "a calculated one from the Alexandria database"}, "values": {"r²SCAN_gap_without_the_coupling_eV": 3.49, "r²SCAN_gap_with_the_coupling_eV": 3.49, "valence_top_at": "zone-boundary point k = (0, 0.5, 0.5)", "conduction_bottom_at": "Γ", "valence_spin_splitting_meV": 0, "valence_spin_splitting_coefficient_α_eV_Å": 0, "conduction_spin_splitting_meV": 0, "conduction_spin_splitting_coefficient_α_eV_Å": 0}, "ground_state": {"method": "r²SCAN", "program": "dft", "energy_above_hull_meV_per_atom": 26, "magnetic_order": "none"}, "notes_on_the_results": {"notes": ["Without the coupling, neither edge is a threefold level that lies clear of the other bands, so no split-off energy is given."]}, "run_times": {"this_property": ["r²SCAN+SOC single point with band energies (20 atoms, 36 k-points, with a search for the band edges over many further k-points): 17 s on 16 vCPUs (AMD EPYC)."]}}